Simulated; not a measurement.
{"title": "A matched pair for the selective deposition of Mo: Mo(CO)₆, with no inhibitor, on Mo(110) and on dried SiO₂", "precursor": "Mo(CO)₆ [hexacarbonylmolybdenum]", "co-reactant": "H₂ [hydrogen]", "series": ["Selective deposition: each precursor, with no inhibitor, on two surfaces. The first is bare Mo(110), and the second is dried amorphous SiO₂, with strained, exposed Si and 1.4 free OH per nm²", "Selective deposition: Mo(CO)₆ [hexacarbonylmolybdenum], with no inhibitor, on two surfaces. The first is bare Mo(110), and the second is each member in turn"], "method": "Plane-wave PAW DFT, on periodic slabs. Learned potentials quenched any glass and proposed the poses and paths, and r²SCAN+rVV10 refined the lowest, so it gives the structures, bond lengths and charges. The other functionals' energies are single points on those structures, with hybrids only where the slab has a gap. A lower pose or path may exist, and only a few sorts of first reaction were searched.", "known_errors": "Such calculations failed our test of whether they predict a measured selectivity. A kinetic rule, which we fixed beforehand, turned their energies into a call of growth on one surface, on the other, or with no selectivity. It was right for 22 of 50 published cases (44%), where always saying “no selectivity” is right for 25. Of the 25 selective cases it got 6 and had 3 backwards, and it called 9 of the other 25 selective. Where all the functionals agreed it was right for 19 of 38. On 24 further cases it got 11, as does that same guess. This tests the slabs, the energies and that rule together, and says nothing of any one energy's accuracy. The simpler comparisons of rates that are given here weren't tested themselves, and neither they nor the methods' agreement should be read as a forecast of whether or where a film grows. Each surface is one small, ideal patch, which is taken to stay as it is. A rate is that of the most reactive site that was found, however scarce, so a face with few such sites can seem as reactive as one with many. Steps, grain boundaries, dirt, later reactions, the precursor's decomposition in the gas and the growth of nuclei are left out, so a ratio of first steps' rates isn't a film's selectivity. This method's transition states missed our check against measurements: r²SCAN+rVV10 put 18 of 19, mostly of small molecules on silicon and metals, lower against the gas than experiments do, and was off by 0.38 eV on average (76% of their mean size, or 3.7 decades in a rate at 250 °C), and rev-vdW-DF2 by 0.30 eV (59%). A second check judged r²SCAN+rVV10's mean errors by pass marks that we fixed beforehand. Its measurements are mostly of small molecules, and its desorptions mostly of weakly bound ones, near 200 K. The 55 free-energy barriers to desorption from metals were 22% off, mostly too high, which passes, but is no better than guessing one value for all (rev-vdW-DF2 was 30% off, mostly too low, and misses). Without Au and Ag r²SCAN+rVV10's error is 32%, which would miss. The 31 on bare oxides and graphite were 18% off, which passes (rev-vdW-DF2 was 29% off, and misses). The 20 prefactors of desorption were 1.5 decades off, mostly too high, which only just passes, but is no better than guessing one value for all. The 16 free-energy barriers to a first reaction on metals were 26% off, mostly too low, which misses (rev-vdW-DF2 was 26% off, mostly too low, and misses). The 14 free-energy barriers to a layer's decomposition on metals were 51% off, mostly too high, which misses, and is no better than guessing one value for all (rev-vdW-DF2 was 50% off, and misses). The worst was four times too high, in a perfect layer that left its fragments no free site, and 3 more layers gave no value. The 10 chances that a precursor reacts at a collision were 4.2 decades off, too high in 8, which misses, and is no better than guessing one value for all (rev-vdW-DF2 was 4.0 decades off, too high in 8, and misses). About half of those references are our estimates from the dose that saturates a face, whereas the calculation is for its best site. The 12 chances that H₂ or CH₄ reacts at a collision with a metal were 1.6 decades off, too high in 12, which passes (rev-vdW-DF2 was 1.0 decades off, too high in 10, and passes). The 43 full layers' densities were 27% off, which misses. On metals the outcome was right for 42 of 43 molecules that react on heating, and 18 of 27 that leave whole, which misses. Another 5 of its slowest cases hadn't ended. No rate was checked for a precursor of Mo, Ru or Hf, on a native oxide, or for any precursor on a layer. The dried SiO₂ slab isn't in its lowest form. The values here count from the slab as it was prepared, unless they say otherwise. ", "definitions": "Energies are electronic ones, in eV, with no zero-point term. A binding energy, a top and a reaction energy count from the surface and the molecule apart, and are negative where they lie lower. A reaction's top is its highest saddle, or what stands in for one, and its products may lie higher still. Its barrier is that top above the whole molecule's bound state, as it's given. No barrier was searched between that state and the gas or a path's start, so the desorption barrier is taken as the binding's size. A reaction's values are those of the site where its path was followed, and its product may lie lower at another. A table of the fastest reaction's rates takes each method's own fastest at each temperature. A star marks what is bound to the surface, and ·H a molecule or ligand that has taken up a hydrogen.", "rates": {"about": "Rates are by transition-state theory, from each named method's energies on r²SCAN+rVV10's structures, with a value for each temperature. The spread is the range of the methods' logarithms. rev-vdW-DF2 and optB88-vdW are close kin, so their agreement shows little. Gases are ideal, with their translation, rigid rotation, symmetry number and spin. Calculated vibrations are r²SCAN+rVV10's harmonic ones, of the whole molecule and of the surface's light atoms that it engages. A small imaginary one counts as real, and any under 50 cm⁻¹ is raised to that. Estimated vibrations come from a rule of ours, which turns a gas's rigid motions into soft vibrations and is fitted to calculated ones, so their prefactors are only typical ones. On 919 calculated states, most of them outside that fit, it misses the free energy's thermal part by 12% on average (about 13-fold in a rate at 280 °C), and by far more with bulky ligands, so it's shifted to match a like calculated state where there is one. Every site is taken to cover 0.2 nm², to match the calculated one, to ignore its neighbours and to trap each molecule that strikes it while it's empty. Desorption follows from that by detailed balance. “At once” marks a constant over kT/h, about 10¹³ s⁻¹, where this theory fails and no spread is given. A reaction's rate is how fast an unreacted site is converted for good, if that were its only reaction. A product can fall back until its by-product leaves, or until a further step uses it up, which is assumed to take a second. Only the time that a site spends unreacted is counted, so a rate can exceed that step's. An H atom that splits off an arriving molecule on a metal is assumed not to return. The rate includes the wait for a molecule, so it can't exceed the collisions, and methods that all reach that limit may still differ on the barrier. Tunnelling, other conformers and a weakly bound molecule's free gliding are left out, so the spread isn't the whole error. These are single steps on an ideal face, and not rates of growth.", "celsius": [150, 250, 350], "pressures_Pa": {"precursor": 10, "co-reactant": 100}}, "surfaces": {"Mo(110)": {"is": "bare Mo(110)", "work_function_eV": {"r²SCAN+rVV10": 4.74}}, "dried SiO₂": {"is": "dried amorphous SiO₂, with strained, exposed Si and 1.4 free OH per nm²", "note": "This is one patch of 1.5 nm² of one glass, whose sites differ from each other and from other patches'. It has strained small rings, and hollows about 5 Å deep. Its two silanols are a vicinal pair, with no hydrogen bond. One top Si is strongly flattened, and may be unusually reactive.", "slab's_band_edges_from_the_vacuum_eV": {"r²SCAN+rVV10": {"highest_filled": -8.0, "lowest_empty": -2.2}, "HSE06-D3(BJ)": {"highest_filled": -8.93, "lowest_empty": -2.02}}}}, "precursor_on_the_clean_surfaces": {"Mo(110)": {"cell": "1.12 nm², 64 atoms before the gas, 3×3 k-points and 540 eV", "doubts": ["Some of these results are doubtful; see the notes after them."], "whole_molecule": {"held_by": "9 bonds between its C and the face's Mo, 4 bonds between its Mo and the face's Mo and 5 bonds between its O and the face's Mo", "shortest_distances_Å": {"its C to the face's Mo": 2.02, "its Mo to the face's Mo": 2.69, "its O to the face's Mo": 2.12}, "its_most_stretched_bond": "Mo–C, by 22%", "bader_charge_of_the_bound_molecule_e": -3.18, "binding_energy_eV": {"r²SCAN+rVV10": -5.35, "rev-vdW-DF2": -4.77, "optB88-vdW": -4.51, "spread": "0.84 eV (16%)"}, "vibrations": "calculated", "desorption": {"log10_prefactor_per_second_at_250_C": 20.0, "log10_rate_constant_per_second": {"r²SCAN+rVV10": [-44.3, -32.0, -23.7], "rev-vdW-DF2": [-37.4, -26.4, -19.0], "optB88-vdW": [-34.3, -23.9, -16.9], "spread": [10.0, 8.1, 6.8]}}}, "fastest_reaction_by_r²SCAN+rVV10_at_250_C": {"equation": "Mo(CO)₆ → Mo(CO)₅* + CO*", "doubts": ["Some of these results are doubtful; see the notes after them."], "sort": "scission of its Mo–CO bond", "lengths_at_its_top_Å": {"Mo–C, parting": 2.7}, "bader_charge_of_the_gas's_atoms_at_its_end_e": -3.06, "barrier_eV": {"r²SCAN+rVV10": 0.04, "rev-vdW-DF2": 0.15, "optB88-vdW": 0.19, "spread": "0.15 eV"}, "top_eV": {"r²SCAN+rVV10": -5.31, "rev-vdW-DF2": -4.62, "optB88-vdW": -4.32, "spread": "0.99 eV (19%)"}, "reaction_energy_eV": {"r²SCAN+rVV10": -5.92, "rev-vdW-DF2": -5.3, "optB88-vdW": -5.03, "spread": "0.89 eV (15%)"}, "vibrations": "calculated", "log10_prefactor_per_second_at_250_C": 12.5, "notes_on_the_results": {"doubts": ["One of its bonds parts where no saddle was located, so its saddle is that of another stage.", "Its reaction energy is that of a lower form of the product, to which no way was calculated."]}}, "log10_rate_of_the_fastest_reaction_per_site_per_second": {"r²SCAN+rVV10": [4.2, 4.1, 4.1], "rev-vdW-DF2": [4.2, 4.1, 4.1], "optB88-vdW": [4.2, 4.1, 4.1], "spread": [0.0, 0.0, 0.0]}, "notes_on_the_results": {"doubts": ["The bound molecule has a bond far longer than in the gas (Mo–C, by 22%), so it's only loosely called whole."]}}, "dried SiO₂": {"cell": "1.45 nm², 95 atoms before the gas, 1×1 k-points and 540 eV", "whole_molecule": {"held_by": "no bond or hydrogen bond, going by distances", "shortest_distances_Å": {"its O to the face's Si": 3.15}, "bader_charge_of_the_bound_molecule_e": -0.02, "binding_energy_eV": {"r²SCAN+rVV10": -0.67, "rev-vdW-DF2": -0.52, "optB88-vdW": -0.83, "HSE06-D3(BJ)": -0.78, "ωB97M-V": -0.71, "spread": "0.31 eV (46%)"}, "vibrations": "calculated", "desorption": {"log10_prefactor_per_second_at_250_C": 17.2, "log10_rate_constant_per_second": {"r²SCAN+rVV10": [10.5, 11.8, 12.7], "rev-vdW-DF2": [12.3, "at once", "at once"], "optB88-vdW": [8.5, 10.2, 11.3], "HSE06-D3(BJ)": [9.2, 10.8, 11.8], "ωB97M-V": [10.1, 11.5, 12.4], "spread": [3.8, null, null]}}}, "fastest_reaction_by_r²SCAN+rVV10_at_250_C": {"equation": "Mo(CO)₆ → Mo(CO)₅* + CO", "sort": "loss of its CO to the gas", "lengths_at_its_top_Å": {"Mo–C, parting": 2.96, "Mo–O, forming": 2.9}, "barrier_eV": {"r²SCAN+rVV10": 1.31, "rev-vdW-DF2": 1.3, "optB88-vdW": 1.24, "HSE06-D3(BJ)": 1.3, "ωB97M-V": 1.28, "spread": "0.07 eV (5%)"}, "top_eV": {"r²SCAN+rVV10": 0.64, "rev-vdW-DF2": 0.78, "optB88-vdW": 0.41, "HSE06-D3(BJ)": 0.53, "ωB97M-V": 0.58, "spread": "0.37 eV (58%)"}, "reaction_energy_with_the_by_product_in_the_gas_eV": {"r²SCAN+rVV10": 0.58, "rev-vdW-DF2": 0.67, "optB88-vdW": 0.4, "HSE06-D3(BJ)": 0.43, "ωB97M-V": 0.4, "spread": "0.27 eV (47%)"}, "desorption_barrier_of_the_by_product_eV": {"r²SCAN+rVV10": 0.34, "rev-vdW-DF2": 0.31, "optB88-vdW": 0.37, "HSE06-D3(BJ)": 0.34, "ωB97M-V": 0.29, "spread": "0.08 eV (24%)"}, "vibrations": "calculated", "log10_prefactor_per_second_at_250_C": 13.4}, "log10_rate_of_the_fastest_reaction_per_site_per_second": {"r²SCAN+rVV10": [-8.5, -6.8, -5.7], "rev-vdW-DF2": [-10.1, -8.2, -6.8], "optB88-vdW": [-5.7, -4.6, -3.8], "HSE06-D3(BJ)": [-7.1, -5.7, -4.8], "ωB97M-V": [-7.6, -6.2, -5.2], "spread": [4.4, 3.6, 3.0]}, "other_reactions": [{"equation": "Mo(CO)₆ → MoC₆O₆*, with new covalent bonds", "r²SCAN+rVV10": {"top_eV": 0.73, "reaction_energy_eV": -0.35}, "notes_on_the_results": {"doubts": ["At 250 °C its product mostly falls back."]}}]}}, "co_reactant_on_the_clean_surface": {"Mo(110)": {"cell": "1.12 nm², 64 atoms before the gas, 3×3 k-points and 510 eV", "whole_molecule": {"held_by": "2 bonds between its H and the face's Mo", "shortest_distances_Å": {"its H to the face's Mo": 1.88}, "its_most_stretched_bond": "H–H, by 17%", "bader_charge_of_the_bound_molecule_e": -0.17, "binding_energy_eV": {"r²SCAN+rVV10": -0.5, "rev-vdW-DF2": -0.4, "optB88-vdW": -0.35, "spread": "0.15 eV (30%)"}, "vibrations": "calculated", "desorption": {"log10_prefactor_per_second_at_250_C": 14.5, "log10_rate_constant_per_second": {"r²SCAN+rVV10": [9.2, 10.2, 10.9], "rev-vdW-DF2": [10.3, 11.1, 11.7], "optB88-vdW": [10.9, 11.6, 12.1], "spread": [1.7, 1.4, 1.2]}}}, "fastest_reaction_by_r²SCAN+rVV10_at_250_C": {"equation": "H₂ → H* + H*", "sort": "scission of its H–H bond", "lengths_at_its_top_Å": {"H–H, parting": 1.06}, "bader_charge_of_the_gas's_atoms_at_its_end_e": -0.98, "barrier_eV": {"r²SCAN+rVV10": 0.05, "rev-vdW-DF2": 0.07, "optB88-vdW": 0.08, "spread": "0.03 eV"}, "top_eV": {"r²SCAN+rVV10": -0.45, "rev-vdW-DF2": -0.34, "optB88-vdW": -0.27, "spread": "0.18 eV (40%)"}, "reaction_energy_eV": {"r²SCAN+rVV10": -1.62, "rev-vdW-DF2": -1.41, "optB88-vdW": -1.33, "spread": "0.29 eV (18%)"}, "vibrations": "calculated"}, "log10_rate_of_the_fastest_reaction_per_site_per_second": {"r²SCAN+rVV10": [6.3, 6.2, 6.2], "rev-vdW-DF2": [6.3, 6.2, 6.1], "optB88-vdW": [6.2, 6.2, 6.1], "spread": [0.1, 0.0, 0.1]}}}, "comparison": {"about": "These are calculated steps on ideal slabs, and no forecast of whether or where a film grows, even where the methods agree. A rule that we built on such steps called 22 of 50 published cases of selective deposition rightly (44%), where always saying “no selectivity” gets 25. What follows comes from the same states as the rates above. The precursor's uptake is how often an empty site gains it for at least a second. Where the bound molecule stays that long, every collision is assumed to count, less any that a calculated saddle before that state turns back. Otherwise it's the collisions times the chance of its likeliest reaction that leaves its central atom there. It has a range where a product can fall back or carry that atom off, or where the whole molecule, if it ignored its neighbours, would fill most sites but leaves within a second, as the further step that uses that state up takes a second or no time. Where r²SCAN+rVV10 has a by-product leave within that second, its calculated exit is the further step, and gives no range.", "log10_of_the_precursor's_uptake_on_Mo(110)_over_that_on_dried SiO₂": {"r²SCAN+rVV10": [12.7, 11.0, 9.8], "rev-vdW-DF2": [14.3, 12.3, 10.9], "optB88-vdW": [9.9, 8.7, 7.9], "spread": [4.4, 3.6, 3.0]}, "at_250_C": "By r²SCAN+rVV10, on Mo(110) the precursor binds by 5.4 eV and stays, and is assumed to be taken up at every collision, which is an upper limit, as any barrier on its way in is left out. On Mo(110) its bound state already has a bond far longer than in the gas, and so is partly reacted. On dried SiO₂ the precursor is taken up by reacting (Mo(CO)₆ → Mo(CO)₅* + CO), at about 10^-7 s⁻¹. Its calculated uptake is at least tenfold faster on Mo(110) by all 3 methods."}, "run_times": {"about": "Measured hours of all the calculations that this pair draws on, most of which other records share. A card is a GPU.", "programs": ["dft", "dft", "PET-MAD-S 1.6.0", "simple-dftd3 1.7"], "r²SCAN+rVV10": {"core_hours": 230.75}, "rev-vdW-DF2": {"core_hours": 17.49}, "optB88-vdW": {"core_hours": 16.57}, "HSE06-D3(BJ)": {"core_hours": 11.02}, "ωB97M-V": {"core_hours": 41.96, "card_hours": 0.01}, "searches, and other runs": {"core_hours": 64.12, "card_hours": 0.05}}}